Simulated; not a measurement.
{"formula": "TlTiSbO6", "space_group": "P312", "property": "refractive index and optical absorption", "method": {"name": "r²SCAN by independent particles, moved to HSE06's gap, without excitons, local fields, phonons or spin–orbit coupling", "program": "dft", "known_error": "In our tests on 54 crystals with direct gaps over 1.2 eV, it missed the refractive index measured below the gap by 3% on average, while Abbe numbers were about a quarter too high, and absorption near the edge was often only half the measured."}, "notes": ["If p, d or f levels of Tl and Sb form a band edge, spin–orbit coupling mixes them, which can shrink the spread between polarisations.", "The onsets share the error of HSE06's gap. In our tests on 25 oxides of early transition metals to which it gave 2 to 4 eV, HSE06 missed the measured gap, mostly an edge of absorption, by 0.4 eV on average, and was usually too wide.", "The remaining notes are on the crystal's structure and ground state.", "The gap in r²SCAN is typically 20 to 30% too narrow, by our tests."], "values": {"refractive_index_at_long_wavelengths": 2.21, "electronic_permittivity": 4.9, "refractive_index_at_589_nm": 2.31, "refractive_index_at_589_nm_by_polarisation": {"across c": 2.33, "along c": 2.25}, "birefringence_at_long_wavelengths": 0.084, "birefringence_at_589_nm": 0.081, "abbe_number": 17, "onset_of_direct_absorption_at_1_per_μm_eV": 3.31, "onset_above_band_gap_eV": 0.33, "onset_of_direct_absorption_at_10_per_μm_eV": 4.02, "direct_absorption_at_589_nm_per_μm": 0, "efficiency_of_an_ideal_solar_cell_0.5_μm_thick_by_direct_absorption_percent": 1.9}, "structure": {"cell": {"a": 5.209, "c": 4.699}, "sites": [["Tl", "1a", 0, 0, 0], ["Ti", "1d", "1/3", "2/3", 0.5], ["Sb", "1f", "2/3", "1/3", 0.5], ["O", "6l", 0.0026, 0.3645, 0.2746]], "relaxed_in": "r²SCAN", "starting_structure": "a calculated one, made by putting other elements into a structure from the Materials Project or the Crystallography Open Database and relaxing it with the learned potential PET-OMat"}, "ground_state": {"method": "r²SCAN", "program": "dft", "energy_above_hull_meV_per_atom": 31, "magnetic_order": "none"}, "notes_on_the_results": {"notes": ["Every transition is moved up by 1.02 eV, which makes the least direct gap 3.20 eV, as in HSE06. The band gap in HSE06 is 2.98 eV, and without phonons nothing is absorbed between the two.", "The transition across r²SCAN's least direct gap, at Γ, is allowed: its Kane energy 2|p|²/m is 1.00 eV, as a mean over polarisations (0.00 across c and 3.0 along c).", "Some polarisation reaches 1 per μm at 3.22 eV, and at 3.59 eV all of them do, a spread of 0.37 eV. By axis, it is first reached at 3.59 eV across c and 3.22 eV along c.", "Up to 10 eV, the mean ε₂, smoothed by 0.1 eV, has peaks of 8.5 at 5.2 eV and 4.6 at 8.2 eV.", "Sunlight (AM1.5G) offers 2.0 mA/cm² above the band gap of 2.98 eV, of which a film 500 nm thick on a mirror, with no reflection at its front, absorbs 0.8 by direct transitions. With only the radiative loss of a perfect absorber with that gap, a film's efficiency would be 1.9%."]}, "run_times": {"this_property": ["HSE06 single point with band energies (9 atoms, 96 k-points, bands at 3 k-points): 25 s on 16 vCPUs (Intel Xeon).", "r²SCAN single point with independent-particle optics (9 atoms, 150 k-points, 69 bands, k·p interpolation between the k-points): 41 s on 4 vCPUs (Intel Xeon).", "r²SCAN single point with independent-particle optics (9 atoms, 150 k-points, 1 k-point for the optics, 19 empty bands): 16 s on 4 vCPUs (Intel Xeon).", "Together these used 10 vCPU-minutes."]}}